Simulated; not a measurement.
{"what": "One Ar atom of 25 eV hits Si(100)-(2×1), with one H on each dimer atom, along the normal, as an ion from a plasma would", "aimed_at": "a point 0.1 Å from the highest Si atom", "series": "Other records change one of the energy, the projectile, the angle, the aim and the surface.", "method": "Born–Oppenheimer dynamics on r²SCAN forces from plane-wave PAW DFT in VASP, at a cutoff of 400 eV, with the PAW files Si_GW, H_GW and Ar_GW, the Γ point, Gaussian smearing of 0.08 eV and no dipole correction. Our script moved the atoms by velocity Verlet, with a varying time step. The slab was relaxed in r²SCAN, to forces of 0.04 eV/Å, and starts at rest, with no thermal or zero-point motion. The Ar arrives as a neutral atom with 25 eV far from the surface, and stands for an ion that has been neutralised on its way in. The atoms at the slab's back are on weak springs, with friction and a mass of at least 16 daltons, so that they take up the shock as a deep solid would. Atoms over 6.1 Å to the side of the first contact have a weaker friction, which takes up what would have spread sideways, unless the projectile has touched them or they're off their sites. Spin-polarised states are tried as atoms come loose. They're also tried every 70 steps while a bond is broken. If a trial's state is lower, and the atom or group that gains the moment is loose, that gets the difference back as motion, having been pulled back by too high a state. Otherwise the difference is lost. Whatever comes clear of the slab is taken out of the cell, and its energy is corrected for the rest of its way by calculating it and the slab apart. The run ends 60 fs after the last atom had 1 eV or was on its way out, or at a limit of time or steps. It goes on for up to 510 fs after the hardest collision while a halogen, or a projectile heavier than He, is driven in and most of the energy is potential, since it may then rebound. If a bond has changed, an atom other than H is over 2 Å from its place, or the slab has gained or lost an atom, it's then relaxed with its back held, which is a sudden quench.", "surface": "The slab was cut from the bulk crystal, with 7 atomic layers and an H-capped back. The lowest 2 layers and their H are held. This is the flat monohydride, whereas a wafer that was last cleaned in HF is rougher and richer in H. For this impact it was repeated sideways, to 2 times the area and thickened by 2.7 Å of its crystal. The cell is Si₁₄₄H₄₈, over 236 Å², and 13.1 Å thick. Here only 64 atoms count as its back, and the rest are free.", "known_errors": "This is one trajectory, and no yield or mean. The first collision changes smoothly with the aim and the energy, but what leaves and what damage stays can change wholly with a shift of a few tenths of an Å, as a real surface's vibrations would bring. The surface is undamaged, where one under a plasma is soon disordered. The electrons stay in their ground state, so an ion's neutralisation energy and any heating of the electrons are left out. Along the part of its path that lies no more than 1 Å outside the slab, Lindhard and Scharff's formula puts the projectile's loss to them at 0.6 eV (2% of its energy), which is only a rough guide for so slow an atom. The usual cells' sizes and frictions were tested with the learned potential NEP89 and a ZBL repulsion, on 780 impacts of Ar at 25 to 75 eV on 13 surfaces, against cells of about 800 to 1,500 atoms, which for the amorphous ones were wider but no deeper. The projectile's fate was the same in 97%, and the energy that it kept differed by a mean 0.4% of the impact's. Where either cell lost an atom off its top, both lost as many in about 70%. The counts of broken bonds differed by 28% of their mean. This sort of impact hasn't been checked against measurements.", "depths": "Depths count down from the host's top, which is the highest atom of its own elements in the slab at rest, outside any loose molecule, and are negative above that. Bonds are judged by distance.", "first_atoms_near_the_line_of_flight_in_r²SCAN": [{"atom": "H", "depth_Å": -1.39, "off_the_line_by_Å": 0.58, "bonded_to": "1 Si", "its_shortest_bond_Å": 1.49, "Bader_charge_e": -0.62}, {"atom": "Si", "depth_Å": 0.01, "off_the_line_by_Å": 0.1, "bonded_to": "3 Si and 1 H", "its_shortest_bond_Å": 1.49, "Bader_charge_e": 0.57}, {"atom": "Si", "depth_Å": 1.22, "off_the_line_by_Å": 1.94, "bonded_to": "4 Si", "its_shortest_bond_Å": 2.35}, {"atom": "Si", "depth_Å": 4.03, "off_the_line_by_Å": 1.17, "bonded_to": "4 Si", "its_shortest_bond_Å": 2.33}], "the_hardest_collision": {"about": "The step with the greatest force on the projectile, before anything had left. Its potential energy counts from the slab at rest and the projectile far away, and is a single point in each method on r²SCAN's structures. ", "fs": 32.3, "depth_Å": -1.23, "nearest_atom": "Si", "distance_Å": 1.58, "r²SCAN_force_eV_per_Å": 29.6, "the_projectile's_kinetic_energy_eV": 7.4, "potential_energy_eV": {"r²SCAN": 11.62, "r²SCAN+rVV10": 11.45, "PBEsol": 10.87, "RPBE": 12.01, "HSE06": 11.69}, "the_methods'_spread": "1.14 eV, which is 5% of the impact's energy"}, "afterwards": {"about": "The slab was relaxed in r²SCAN to forces of 0.03 eV/Å, which can leave a few tenths of an eV of strain. The lasting energy is that of this slab, and of each atom or group that was taken out, relaxed and at rest, over the untouched slab's and the free projectile's. The other methods' are single points on r²SCAN's structures. One k-point couples the damage to its periodic images, so each method's value includes +0.20 eV, by which a shifted 2×2 mesh changes r²SCAN's on the same structures.", "lasting_energy_eV (negative is downhill)": {"r²SCAN": 3.81, "r²SCAN+rVV10": 3.76, "PBEsol": 3.33, "RPBE": 3.62}, "methods_on_its_sign": "they agree", "starting_places_with_no_like_atom_within_1_Å": "1 Si and 1 H", "the_furthest_moves_of_over_1_Å": ["H from -0.47 0.34 1.39 to -2.64 3.85 -0.29", "Si from -1.88 -0.96 -1.22 to -2.60 -0.37 -0.07"]}, "tests": [{"test": "The whole impact again in r²SCAN, with time steps half as long", "note": "This one reached its limit at 422 fs, and was continued while something was on its way out, for up to half as long again.", "outcome": "The Ar is reflected, and keeps 0.49 eV (2.0% of its energy). Nothing else leaves within 485 fs. Once relaxed, atoms of the slab that have moved by over 1 Å: 2 Si and 2 H (the deepest began 1.2 Å beneath the host's top). The furthest move is 2.45 Å. Bonds between its remaining atoms that are broken: 2 Si–Si and 1 Si–H. New ones: 2 Si–Si and 1 Si–H (1.49 to 2.55 Å).", "the_projectile's_greatest_depth_Å": -0.66, "the_fastest_recoil_eV": 14.39}], "starting_structure": {"about": "36 atoms at and beneath the first contact, relaxed in r²SCAN. All places are in Cartesian Å, with x and y from the aim, and z from the host's top. The line of flight crosses x = y = 0 at z = -0.01.", "cell": [[10.872, 10.872, 0.0], [-10.872, 10.872, 0.0], [0.0, 0.0, 27.1]], "r²SCAN_gap_on_these_k-points_eV": 1.33, "atoms": ["H -0.47 0.34 1.39", "H 1.98 -2.11 1.40", "H 2.25 3.06 1.39", "H -3.19 -2.38 1.39", "H 4.70 0.61 1.40", "H -3.45 3.32 1.40", "H -0.73 -4.83 1.40", "Si 1.61 -1.74 0.00", "Si 4.33 0.98 0.00", "Si -1.11 -4.45 0.00", "Si -3.83 3.70 0.00", "Si -0.09 -0.03 -0.01", "Si 2.62 2.68 -0.01", "Si -2.81 -2.75 -0.01", "Si 3.40 -0.81 -1.21", "Si 0.68 -3.53 -1.21", "Si -2.04 4.63 -1.21", "Si -4.75 1.91 -1.21", "Si 0.84 1.75 -1.22", "Si -1.88 -0.96 -1.22", "Si 3.55 4.47 -1.22", "Si -4.60 -3.68 -1.22", "Si -0.60 3.19 -2.45", "Si -3.32 0.47 -2.45", "Si 4.83 -2.24 -2.45", "Si 2.11 -4.96 -2.45", "Si 2.12 0.47 -2.71", "Si -0.60 -2.25 -2.71", "Si -1.96 1.83 -3.84", "Si 0.76 4.55 -3.84", "Si -4.68 -0.89 -3.84", "Si 0.76 -0.89 -4.03", "Si 3.48 1.83 -4.03", "Si -1.95 -3.61 -4.03", "Si -0.63 0.50 -5.29", "Si 2.15 -2.28 -5.30"]}, "run_times": ["r²SCAN relaxation in VASP (192 atoms): 1,666 s on 32 vCPUs (AMD EPYC).", "single points of a free atom or molecule in VASP, in several spin states (r²SCAN) (1 atoms): 32 s on 16 vCPUs (AMD EPYC).", "a leg of a r²SCAN trajectory in VASP, 29 runs (193 atoms): 3,207 to 7,785 s each on 32 vCPUs (AMD EPYC, Intel Xeon).", "single points in VASP (r²SCAN, r²SCAN+rVV10, PBEsol, RPBE), 3 runs (192 to 193 atoms): 317 to 495 s each on 32 vCPUs (AMD EPYC).", "single points of a free atom or molecule in VASP, in several spin states (r²SCAN, r²SCAN+rVV10, PBEsol, RPBE) (1 atoms): 54 s on 16 vCPUs (AMD EPYC).", "r²SCAN relaxation in VASP, after an impact, 2 runs (192 atoms): 1,623 to 5,379 s each on 32 vCPUs (AMD EPYC).", "single point in VASP (r²SCAN), 2 runs (192 atoms): 467 to 576 s each on 32 vCPUs (Intel Xeon).", "r²SCAN single point in VASP, with Bader's charges by critic2 (192 atoms): 299 s on 32 vCPUs (Intel Xeon).", "single points in VASP (r²SCAN, HSE06), 2 runs (192 to 193 atoms): 1,523 to 1,895 s each on 32 vCPUs (AMD EPYC, Intel Xeon).", "single points of a free atom or molecule in VASP, in several spin states (r²SCAN, HSE06) (1 atoms): 52 s on 16 vCPUs (AMD EPYC)."]}